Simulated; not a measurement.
{"formula": "Cu2CdGeSeS3", "space_group": "Cm", "property": "self-trapping of a carrier as a small polaron", "of": {"carrier": "electron"}, "method": {"name": "r²SCAN supercell at one k-point, searched from several distortions in PBEsol, with the carrier's self-interaction avoided by taking its energy from an orbital of the distorted, neutral cell and its forces from a run with a twentieth of it, and corrected for the cell's size", "program": "VASP 6.6.1, with our DFT code for the permittivities, and pydefect 0.10.1 for the correction", "known_error": "In 34 cases in oxides and halides, of which only three were free holes, it agreed with measurement on whether a carrier traps itself."}, "notes": ["A starting distortion around a single atom was calculated for Ge and Cu, and for no other element.", "Only a few of the crystal's bonds and sites were distorted, so a trap elsewhere isn't ruled out.", "The remaining notes are on the crystal's structure and ground state.", "r²SCAN puts Cu's and Ag's filled d levels too high, so such a compound's gap is typically 0.6 to 1.1 eV too narrow, and can close."], "structure": {"cell": {"a": 7.872, "b": 7.862, "c": 6.581, "beta": 126.17}, "sites": [["Cu", "4b", 0, 0.2353, 0], ["Cd", "2a", 0.4909, 0, 0.4775], ["Ge", "2a", 0.9838, 0, 0.4829], ["Se", "2a", 0.3571, 0, 0.762], ["S", "2a", 0.8914, 0, 0.7488], ["S", "4b", 0.3561, 0.2743, 0.2184]], "relaxed_in": "r²SCAN", "starting_structure": "a calculated one from the Open Quantum Materials Database"}, "values": {"trapping_energy_eV": 0.0}, "ground_state": {"method": "r²SCAN", "program": "our DFT code", "energy_above_hull_meV_per_atom": 14, "magnetic_order": "none"}, "notes_on_the_results": {"notes": ["The supercell has 48 atoms, and its images lie 10.3 Å apart. In that cell, at one mean-value k-point, away from Γ, VASP relaxed two starting distortions with PBEsol, in which none bound the electron, and then the likeliest of them with r²SCAN. In r²SCAN, at that k-point, the undistorted cell's lowest empty orbital is 39% on S, 29% on Ge, 13% on Se, 11% on Cu and 8% on Cd, counting only what lies within spheres about the atoms, which would miss much of it if it is s-like.", "No self-trapped electron was found. Held on and around one Ge (one with 3 S and 1 Se neighbours), it costs 0.62 eV more than a free electron at the conduction-band bottom, and is on the verge of spreading out. So the trapping energy is given as 0. A large polaron, wider than the cell, isn't ruled out."]}, "run_times": {"this_property": ["Our DFT code, r²SCAN single point (8 atoms, 60 k-points): 10 s on 4 vCPUs (Intel Xeon 6975P-C).", "Our DFT code, r²SCAN DFPT Γ-point phonons, permittivity and Born charges with their ground state (8 atoms, 245 k-points, further k-points of its own for the field's response): 5.5 min on 4 vCPUs (AMD EPYC 9R45).", "pydefect, finite-size charge corrections: 3 s on 4 vCPUs (AMD EPYC)."]}}